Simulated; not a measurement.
{"formula": "RuRh2Pt", "space_group": "R-3m", "property": "Bader charges", "method": {"name": "r²SCAN, with Bader's analysis of the density", "program": "our DFT code", "known_error": "In our tests on over 100 crystals, our DFT code's and VASP's mean charges of an element differed by 0.01 e in the median, and by about 0.3 e at most, in perchlorates, where our DFT code's match a calculation with all the electrons."}, "notes": ["A Bader charge is not an oxidation state: in a salt it's usually smaller, and in an alloy it also counts how the atoms share the space.", "Our own script averages the atoms' charges, and gives any maximum of the density on a bond between two like atoms of a non-metal or metalloid to those atoms.", "Electrons between the atoms, as in an electride, count as an atom's unless the density has a maximum there.", "The values leave out spin–orbit coupling."], "structure": {"cell": {"a": 2.701, "c": 26.716}, "sites": [["Ru", "3a", 0, 0, 0], ["Rh", "6c", 0, 0, 0.2537], ["Pt", "3b", 0, 0, 0.5]], "relaxed_in": "r²SCAN", "starting_structure": "a calculated one from the Alexandria database"}, "values": {"mean_charges_e": {"Ru": 0.17, "Rh": 0.01, "Pt": -0.19}, "mean_basin_volumes_Å3": {"Ru": 13.3, "Rh": 13.7, "Pt": 15.6}}, "ground_state": {"method": "r²SCAN", "program": "our DFT code", "energy_above_hull_meV_per_atom": 16, "magnetic_order": "none"}, "notes_on_the_results": {"notes": ["The remaining notes are on the crystal's structure and ground state.", "The crystal lies 16 meV per atom above another structure of this formula, one from our own calculations in space group P4/mmm."]}, "run_times": {"this_property": ["Our DFT code, r²SCAN single point with Bader charges (4 atoms, 3,456 k-points): 18 s on 4 vCPUs (Intel Xeon)."]}}